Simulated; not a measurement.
{"material": "Ag(001) on InTaO₄(010) (wolframite structure)", "family": "metal films on oxides and halides", "design": {"metal": "Ag(001)", "substrate": "InTaO4(010)"}, "interface": "Ag(001) on InTaO₄(010) (wolframite structure)", "metal_structure": "fcc", "model": "A clean film on a clean face, at 0 K. It is strained to a common cell with at least six of its atoms to a layer, and never to a smaller one or a multiple of that, even where the two lattices match, so it usually meets the face at many different sites. The work of adhesion is the work to part them, or twice the metal's surface energy if that is less. The contact angle follows from it by the Young–Dupré equation.", "method": "r²SCAN+rVV10 with PAW at 450 eV, in the DFT code. The learned potential PET-MAD searched for the face's reconstruction and the film's placing, and DFT relaxed the lowest that it found, with the ceramic's lower half held and the film's outer layers rigid. There is no dipole correction. Each material's crystal and surface energy, and an insulator's band edges, were calculated once beforehand, and aren't among this design's timed runs.", "check_against_measurements": {"summary": "The work of adhesion was compared with published wetting, mostly read at second hand (Harding 1970, Ogino 1973, Li 1992, Gladkikh 2015, and others). Nearly all is of liquid drops, whose works were divided by 0.78, the median ratio of the liquids' measured tensions to the calculated surface energies. On 46 pairs, changes were 0.73 J/m² off, against 0.84 for predicting none, but changes of substrate alone were no better than predicting none, and Fe, Co and Ni on silica came out about 1 J/m² too low. So the least change is supported only for a change of metal. A single contact angle, fitted to all pairs, does better, at 0.60. Pairs that reacted in the laboratory were left out, though some are allowed here, such as Ti on MgO. The angle was not scored, and the height and the barrier are unchecked. Three pairs that were found later, on Y₂O₃ and BaTiO₃, were missed by 0.4 to 0.6 J/m², and leave those figures nearly as they are. Only 16 of the listed crystals were compared, so the rest are unchecked, as are films of Sb, Bi and compounds.", "properties": {"work of adhesion": {"bar": "missed, with an error in a change of 0.73 J/m² where at most 0.45 was allowed, and 73% of signs right where 80% were needed", "least_change_taken_as_resolved": "0.8 J/m²"}}, "failed": {"a work of adhesion's change between two substrates": "an error in a change of 0.68 J/m², against a bar of 0.45 and 0.60 for predicting no change"}}, "warnings": ["There is no Hubbard U, and no spin unless the metal is a magnet, so electrons that pass to the oxide's cations are poorly described."], "work_of_adhesion_J_per_m2": 1.05, "work_to_part_J_per_m2": 1.05, "work_to_part_before_sides_relax_J_per_m2": 1.33, "work_to_part_by_PET_MAD_J_per_m2": 0.65, "given_back_as_sides_relax_J_per_m2": {"film": 0.02, "ceramic": 0.26}, "contact_angle_degrees": 101, "metal_surface_energy_J_per_m2": 1.29, "ceramic_surface_energy_mean_of_both_faces_J_per_m2": 1.17, "first_layer_above_highest_ceramic_atom_angstrom": 2.09, "first_layer_to_nearest_ceramic_atom": {"Ag–O": {"least_angstrom": 2.29, "mean_angstrom": 2.61, "film_atoms": 12, "film_atoms_near_the_least": 9, "near_means_within_angstrom": 0.35}, "Ag–In": {"least_angstrom": 2.76, "mean_angstrom": 3.22, "film_atoms": 12, "film_atoms_near_the_least": 6, "near_means_within_angstrom": 0.35}, "Ag–Ta": {"least_angstrom": 3.42, "mean_angstrom": 3.93, "film_atoms": 12, "film_atoms_near_the_least": 4, "near_means_within_angstrom": 0.35}}, "in_the_top_angstrom_of_a_cell_of_the_bare_face": "2 O and 1 In", "area_angstrom2": 99.6, "film_principal_strains": [0.0521, -0.0502], "angle_as_laid_between_film_shortest_in_plane_bond_and_face_shortest_repeat_degrees": 27.8, "k_mesh": [3, 3, 1], "electron_barrier_with_HSE06_edges_eV": 2.09, "ceramic_HSE06_gap_on_its_mesh_eV": 5.46, "barrier_range_over_the_middle_atoms_eV": 0.16, "barrier_definition": "The bulk's HSE06 conduction edge, lined up on the electrostatic potential at the slab's middle atoms, less the slab's r²SCAN+rVV10 Fermi level. The range is the span of those atoms' line-ups. That span is between single sites of a thin, relaxed slab, and isn't the mean's error. In 173 test designs the innermost atoms alone moved the mean by at most about 0.25 eV.", "bulk_HSE06_and_r2SCAN_edges_seconds_on_16_CPUs": 35, "crystals": ["InTaO₄ is indexed in P2/c, with a = 4.831 Å, b = 5.777 Å, c = 5.155 Å, β = 91.3°, as DFT relaxed it. It started from the Crystallography Open Database's entry 4329321, which PET-MAD relaxed first."], "structure_relaxed_by_PET_MAD": {"cell_angstrom": [[-10.31, 0.0, 0.0], [-4.936, -9.66, 0.0], [0.0, 0.0, 29.595]], "elements": ["O", "O", "O", "O", "O", "O", "O", "O", "In", "In", "In", "In", "Ta", "Ta", "Ta", "Ta", "O", "O", "O", "O", "O", "O", "O", "O", "O", "O", "O", "O", "O", "O", "O", "O", "Ta", "Ta", "Ta", "Ta", "In", "In", "In", "In", "O", "O", "O", "O", "O", "O", "O", "O", "O", "O", "O", "O", "O", "O", "O", "O", "In", "In", "In", "In", "Ta", "Ta", "Ta", "Ta", "O", "O", "O", "O", "O", "O", "O", "O", "O", "O", "O", "O", "O", "O", "O", "O", "Ta", "Ta", "Ta", "Ta", "In", "In", "In", "In", "O", "O", "O", "O", "O", "O", "O", "O", "Ag", "Ag", "Ag", "Ag", "Ag", "Ag", "Ag", "Ag", "Ag", "Ag", "Ag", "Ag", "Ag", "Ag", "Ag", "Ag", "Ag", "Ag", "Ag", "Ag", "Ag", "Ag", "Ag", "Ag", "Ag", "Ag", "Ag", "Ag", "Ag", "Ag", "Ag", "Ag", "Ag", "Ag", "Ag", "Ag", "Ag", "Ag", "Ag", "Ag", "Ag", "Ag", "Ag", "Ag", "Ag", "Ag", "Ag", "Ag"], "positions_angstrom": [[-7.339, -3.574, 5.5], [-2.184, -3.574, 5.5], [-7.229, -8.403, 5.5], [-12.384, -8.403, 5.5], [-5.435, -1.253, 5.501], [-10.59, -1.253, 5.501], [-5.326, -6.083, 5.501], [-10.48, -6.083, 5.501], [-8.909, -4.828, 6.025], [-3.754, -4.828, 6.025], [-8.8, -9.658, 6.025], [-13.954, -9.658, 6.025], [-6.387, -2.413, 6.626], [-11.542, -2.413, 6.626], [-6.278, -7.243, 6.626], [-11.432, -7.243, 6.626], [-9.958, -3.476, 7.151], [-4.803, -3.476, 7.151], [-9.848, -8.306, 7.151], [-4.694, -8.306, 7.151], [-7.971, -1.352, 7.151], [-2.816, -1.352, 7.151], [-7.862, -6.182, 7.151], [-13.017, -6.182, 7.151], [-5.431, -1.372, 8.292], [-10.586, -1.372, 8.292], [-5.321, -6.201, 8.292], [-10.476, -6.201, 8.292], [-7.345, -3.458, 8.292], [-2.19, -3.458, 8.292], [-7.236, -8.287, 8.292], [-12.391, -8.287, 8.292], [-8.966, -2.415, 8.741], [-3.811, -2.415, 8.741], [-8.856, -7.245, 8.741], [-14.011, -7.245, 8.741], [-6.334, -4.83, 9.555], [-11.489, -4.83, 9.555], [-1.289, -0.0, 9.555], [-6.443, -0.0, 9.555], [-8.215, -1.162, 9.925], [-3.06, -1.162, 9.925], [-8.106, -5.992, 9.925], [-13.26, -5.992, 9.925], [-9.717, -3.668, 9.925], [-4.562, -3.668, 9.925], [-9.608, -8.497, 9.925], [-4.453, -8.497, 9.925], [-7.134, -3.69, 11.313], [-1.962, -3.668, 11.305], [-7.045, -8.492, 11.317], [-12.197, -8.488, 11.28], [-5.634, -1.182, 11.307], [-10.77, -1.154, 11.301], [-5.556, -5.983, 11.325], [-10.69, -5.984, 11.298], [-8.912, -4.841, 11.621], [-3.756, -4.827, 11.6], [-3.87, -0.008, 11.629], [-9.015, 0.008, 11.642], [-6.353, -2.455, 12.491], [-11.519, -2.414, 12.483], [-6.316, -7.229, 12.506], [-11.467, -7.228, 12.473], [-9.856, -3.446, 12.918], [-4.705, -3.464, 12.905], [-9.873, -8.332, 12.922], [-4.686, -8.271, 12.913], [-7.967, -1.36, 12.936], [-2.824, -1.372, 12.9], [-7.987, -6.235, 12.939], [-13.106, -6.187, 12.898], [-5.404, -1.428, 14.098], [-10.55, -1.357, 14.106], [-5.398, -6.162, 14.148], [-10.528, -6.194, 14.104], [-7.305, -3.511, 14.133], [-2.103, -3.473, 14.109], [-7.266, -8.302, 14.135], [-12.457, -8.282, 14.034], [-8.927, -2.44, 14.497], [-3.748, -2.448, 14.516], [-8.917, -7.281, 14.522], [-14.066, -7.187, 14.497], [-6.352, -4.828, 15.537], [-11.465, -4.833, 15.405], [-6.207, -9.663, 15.32], [-11.421, -9.677, 15.102], [-8.066, -1.238, 15.708], [-2.981, -1.216, 15.724], [-8.192, -6.151, 15.82], [-13.167, -6.122, 15.748], [-9.766, -3.544, 15.779], [-4.444, -3.613, 15.775], [-9.83, -8.468, 15.716], [-4.52, -8.421, 15.706], [-19.409, -11.368, 17.854], [-16.864, -9.826, 18.063], [-14.362, -8.214, 17.948], [-20.65, -15.456, 17.992], [-18.127, -13.824, 17.795], [-15.581, -12.225, 17.859], [-12.957, -10.607, 17.968], [-20.776, -8.967, 17.931], [-18.153, -7.429, 17.861], [-16.747, -16.208, 17.871], [-14.208, -14.674, 17.803], [-21.958, -13.05, 17.951], [-21.337, -11.008, 19.944], [-18.848, -9.396, 19.982], [-16.282, -7.794, 20.0], [-22.619, -15.059, 19.977], [-19.978, -13.406, 19.966], [-17.496, -11.844, 19.96], [-14.902, -10.225, 19.992], [-12.389, -8.588, 19.951], [-9.851, -6.968, 19.925], [-18.671, -15.844, 19.962], [-16.142, -14.232, 19.901], [-13.62, -12.646, 19.945], [-19.42, -11.421, 22.057], [-16.879, -9.811, 22.057], [-14.338, -8.201, 22.057], [-20.618, -15.446, 22.057], [-18.077, -13.836, 22.057], [-15.536, -12.226, 22.057], [-12.995, -10.616, 22.057], [-20.764, -9.006, 22.057], [-18.223, -7.396, 22.057], [-16.733, -16.251, 22.057], [-14.192, -14.641, 22.057], [-21.961, -13.031, 22.057], [-21.362, -11.018, 24.095], [-18.822, -9.409, 24.095], [-16.281, -7.799, 24.095], [-22.56, -15.043, 24.095], [-20.019, -13.433, 24.095], [-17.478, -11.824, 24.095], [-14.937, -10.214, 24.095], [-12.396, -8.604, 24.095], [-9.855, -6.994, 24.095], [-18.676, -15.848, 24.095], [-16.135, -14.238, 24.095], [-13.594, -12.628, 24.095]]}, "structure_relaxed_by_DFT": {"cell_angstrom": [[-10.31, 0.0, 0.0], [-4.936, -9.66, 0.0], [0.0, 0.0, 29.595]], "elements": ["O", "O", "O", "O", "O", "O", "O", "O", "In", "In", "In", "In", "Ta", "Ta", "Ta", "Ta", "O", "O", "O", "O", "O", "O", "O", "O", "O", "O", "O", "O", "O", "O", "O", "O", "Ta", "Ta", "Ta", "Ta", "In", "In", "In", "In", "O", "O", "O", "O", "O", "O", "O", "O", "O", "O", "O", "O", "O", "O", "O", "O", "In", "In", "In", "In", "Ta", "Ta", "Ta", "Ta", "O", "O", "O", "O", "O", "O", "O", "O", "O", "O", "O", "O", "O", "O", "O", "O", "Ta", "Ta", "Ta", "Ta", "In", "In", "In", "In", "O", "O", "O", "O", "O", "O", "O", "O", "Ag", "Ag", "Ag", "Ag", "Ag", "Ag", "Ag", "Ag", "Ag", "Ag", "Ag", "Ag", "Ag", "Ag", "Ag", "Ag", "Ag", "Ag", "Ag", "Ag", "Ag", "Ag", "Ag", "Ag", "Ag", "Ag", "Ag", "Ag", "Ag", "Ag", "Ag", "Ag", "Ag", "Ag", "Ag", "Ag", "Ag", "Ag", "Ag", "Ag", "Ag", "Ag", "Ag", "Ag", "Ag", "Ag", "Ag", "Ag"], "positions_angstrom": [[-7.339, -3.574, 5.5], [-2.184, -3.574, 5.5], [-7.229, -8.403, 5.5], [-12.384, -8.403, 5.5], [-5.435, -1.253, 5.501], [-10.59, -1.253, 5.501], [-5.326, -6.083, 5.501], [-10.48, -6.083, 5.501], [-8.909, -4.828, 6.025], [-3.754, -4.828, 6.025], [-8.8, -9.658, 6.025], [-13.954, -9.658, 6.025], [-6.387, -2.413, 6.626], [-11.542, -2.413, 6.626], [-6.278, -7.243, 6.626], [-11.432, -7.243, 6.626], [-9.958, -3.476, 7.151], [-4.803, -3.476, 7.151], [-9.848, -8.306, 7.151], [-4.694, -8.306, 7.151], [-7.971, -1.352, 7.151], [-2.816, -1.352, 7.151], [-7.862, -6.182, 7.151], [-13.017, -6.182, 7.151], [-5.431, -1.372, 8.292], [-10.586, -1.372, 8.292], [-5.321, -6.201, 8.292], [-10.476, -6.201, 8.292], [-7.345, -3.458, 8.292], [-2.19, -3.458, 8.292], [-7.236, -8.287, 8.292], [-12.391, -8.287, 8.292], [-8.966, -2.415, 8.741], [-3.811, -2.415, 8.741], [-8.856, -7.245, 8.741], [-14.011, -7.245, 8.741], [-6.334, -4.83, 9.555], [-11.489, -4.83, 9.555], [-1.289, -0.0, 9.555], [-6.443, -0.0, 9.555], [-8.215, -1.162, 9.925], [-3.06, -1.162, 9.925], [-8.106, -5.992, 9.925], [-13.26, -5.992, 9.925], [-9.717, -3.668, 9.925], [-4.562, -3.668, 9.925], [-9.608, -8.497, 9.925], [-4.453, -8.497, 9.925], [-7.135, -3.677, 11.283], [-1.97, -3.664, 11.284], [-7.046, -8.489, 11.288], [-12.195, -8.485, 11.264], [-5.628, -1.18, 11.281], [-10.772, -1.164, 11.276], [-5.549, -5.991, 11.296], [-10.687, -5.991, 11.276], [-8.911, -4.837, 11.635], [-3.757, -4.829, 11.62], [-3.869, -0.004, 11.647], [-9.015, 0.006, 11.654], [-6.358, -2.446, 12.481], [-11.518, -2.416, 12.478], [-6.309, -7.234, 12.494], [-11.46, -7.229, 12.473], [-9.868, -3.446, 12.9], [-4.718, -3.463, 12.897], [-9.861, -8.315, 12.906], [-4.69, -8.281, 12.895], [-7.967, -1.364, 12.906], [-2.819, -1.368, 12.892], [-7.964, -6.222, 12.918], [-13.097, -6.198, 12.887], [-5.407, -1.403, 14.077], [-10.551, -1.348, 14.073], [-5.384, -6.165, 14.112], [-10.522, -6.174, 14.082], [-7.309, -3.509, 14.09], [-2.111, -3.478, 14.091], [-7.264, -8.303, 14.1], [-12.437, -8.296, 14.033], [-8.93, -2.431, 14.488], [-3.754, -2.44, 14.509], [-8.905, -7.259, 14.511], [-14.056, -7.208, 14.494], [-6.343, -4.82, 15.487], [-11.474, -4.829, 15.425], [-6.215, -9.664, 15.315], [-11.4, -9.668, 15.169], [-8.071, -1.24, 15.683], [-2.994, -1.217, 15.72], [-8.164, -6.126, 15.797], [-13.196, -6.12, 15.732], [-9.749, -3.538, 15.761], [-4.46, -3.604, 15.764], [-9.788, -8.438, 15.701], [-4.523, -8.431, 15.695], [-19.47, -11.385, 17.817], [-16.869, -9.819, 18.05], [-14.332, -8.192, 17.934], [-20.614, -15.439, 17.939], [-18.089, -13.789, 17.779], [-15.565, -12.207, 17.838], [-12.964, -10.61, 17.954], [-20.795, -8.965, 17.927], [-18.141, -7.414, 17.842], [-16.75, -16.203, 17.858], [-14.222, -14.675, 17.79], [-21.977, -13.059, 17.916], [-21.342, -11.012, 19.908], [-18.848, -9.389, 19.94], [-16.277, -7.782, 19.952], [-22.608, -15.05, 19.92], [-19.978, -13.406, 19.915], [-17.512, -11.845, 19.91], [-14.912, -10.232, 19.952], [-12.392, -8.579, 19.92], [-9.839, -6.958, 19.886], [-18.678, -15.837, 19.926], [-16.14, -14.225, 19.863], [-13.62, -12.647, 19.905], [-19.422, -11.415, 21.98], [-16.881, -9.805, 21.98], [-14.34, -8.195, 21.98], [-20.62, -15.44, 21.98], [-18.078, -13.83, 21.98], [-15.538, -12.22, 21.98], [-12.997, -10.61, 21.98], [-20.765, -9.0, 21.98], [-18.224, -7.39, 21.98], [-16.735, -16.245, 21.98], [-14.194, -14.635, 21.98], [-21.963, -13.025, 21.98], [-21.364, -11.013, 24.018], [-18.823, -9.403, 24.018], [-16.282, -7.793, 24.018], [-22.562, -15.038, 24.018], [-20.021, -13.428, 24.018], [-17.48, -11.818, 24.018], [-14.939, -10.208, 24.018], [-12.398, -8.598, 24.018], [-9.857, -6.988, 24.018], [-18.677, -15.842, 24.018], [-16.136, -14.232, 24.018], [-13.595, -12.623, 24.018]]}, "run_times": ["search of a film's placings with PET-MAD (144 atoms): 114 s on 16 vCPUs (AMD EPYC).", "r²SCAN+rVV10 relaxation of a slab, 5 runs (48 to 144 atoms): 83 to 422 s each on 16 vCPUs (AMD EPYC, Intel Xeon).", "r²SCAN+rVV10 levels of a slab (144 atoms): 341 s on 16 vCPUs (Intel Xeon)."]}